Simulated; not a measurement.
{"formula": "Sr2Ni2Ge", "space_group": "C2/c", "property": "optical response and colour of a metal", "method": {"name": "r²SCAN", "program": "dft", "known_error": "In our tests on 21 metals, its reflectance near 633 nm missed the measured one by 4 percentage points in the median, but by 19 to 28 in copper, TiN and AuAl₂, and in an earlier test by 38 in VN."}, "notes": ["The spectrum is that of independent particles, without local fields or spin–orbit coupling. The free electrons' damping isn't calculated, but taken as 0.1 eV. The transitions between bands are smeared by 0.1 eV, and their lifetimes, which would smooth peaks and dips, are left out.", "A reflectance is a flat surface's at normal incidence, and the colour is that of its mirror reflection in daylight. They and ε are means over polarisations. The film is free-standing and has that mean ε, and the sunlight is AM1.5G. The sphere is far smaller than the wavelength, and a value for a range is a mean over photon energy.", "The lowest plasmon is taken as the first energy at which ε₁ rises through zero with an ε₂ under 2, or under 5 if that zero is sharp. The strongest peak of energy loss can lie far higher. Over 8 eV ε₁ often grazes zero, so the plasmon can be many eV wide, and another zero could have counted. Its energy hasn't been tested against measurement."], "caution": "The crystal's structure or ground state is in some doubt; see the notes after the results.", "structure": {"cell": {"a": 9.714, "b": 5.815, "c": 7.917, "beta": 101.34}, "sites": [["Sr", "8f", 0.1552, 0.1158, 0.1542], ["Ni", "8f", 0.1102, 0.3833, 0.5038], ["Ge", "4e", 0, 0.5972, 0.25]], "relaxed_in": "r²SCAN", "starting_structure": "a calculated one from the Alexandria database"}, "values": {"unscreened_plasma_energy_of_free_electrons_eV": 2.4, "least_unscreened_plasma_energy_over_polarisations_eV": 1.35, "polarisation_of_plasmon_and_onset": "in the direction in which the crystal conducts best", "lowest_plasmon_eV": 11.55, "interband_onset_eV": null, "reflectance_percent": {"450 nm": 44, "550 nm": 51, "633 nm": 54, "650 nm": 55}, "permittivity_at_633_nm": {"ε1": -1.8, "ε2": 15}, "interband_ε2": {"0.5 eV": 45, "0.75 eV": 32, "1 eV": 26, "1.25 eV": 20, "1.5 eV": 19, "2 eV": 14, "3 eV": 8.7, "5 eV": 5.6}, "plasmonic_quality_−ε1/ε2_at_633_nm": 0.12, "colour_CIELAB": {"L*": 77, "a*": 2, "b*": 7, "C*": 7}, "sunlight_absorbed_by_an_opaque_piece_percent": 46, "daylight_through_a_10_nm_film_percent": 36, "width_of_hyperbolic_range_eV": 0.0, "absorption_of_a_small_sphere_in_water_um2_per_um3": {"400 to 700 nm": 24, "700 to 1350 nm": 5.0}, "mean_interband_ε2_from_800_to_2500_nm": 27}, "ground_state": {"method": "r²SCAN", "program": "dft", "energy_above_hull_meV_per_atom": 125, "magnetic_order": "none"}, "notes_on_the_results": {"notes": ["The free electrons' plasma energy is 2.40 eV (3.7 at 3° from c, 1.4 along b and 1.3 nearly perpendicular to the bc plane). The plasmon is given for light polarised in the direction in which the crystal conducts best. That polarisation's ε₁ first rises through zero at 3.51 eV, but with an ε₂ of 6.1 that is too damped to count as a plasmon. The lowest zero that is sharp, or has little loss, is the plasmon at 11.55 eV.", "For light polarised in the direction in which the crystal conducts best, the ε₂ of the transitions between bands is already over 1 at 0.3 eV, the lowest energy that is looked at, so no onset is given. A clear window, in which it stays under 1 just above the plasmon, is looked for only where the plasmon lies under 5 eV.", "At 633 nm, by axis, ε is −9.2 + 10i at 4° from c, 0.94 + 18i nearly perpendicular to the bc plane and 2.9 + 15i along b. Depending on the polarisation, the reflectance runs from 46 to 66%, a contrast of 19 points by the unrounded values.", "The absorption of a small sphere of it in water has no strong, clear peak between 0.5 and 5 eV, but rises to 75 μm² per μm³ by 5 eV. The sphere's plasmon needs ε₁ near −3.5 and a small ε₂.", "From 0.3 eV, the lowest energy that is looked at, to 3.02 eV, ε₁ is negative for one polarisation and positive for another, and that is the widest of several such stretches. But to count as hyperbolic it has to be larger in size than ε₂ in both, and no such range is 0.05 eV wide. Within that stretch it comes nearest at 1.28 eV, where ε is −25 + 23i at 3° from c and 12 + 14i along b.", "The remaining notes are on the crystal's structure and ground state.", "Another structure of this formula, one from Alexandria in space group R-3m, lies 54 meV per atom below the crystal."]}, "run_times": {"this_property": ["r²SCAN single point with independent-particle optics (10 atoms, 288 k-points, 174 bands, k·p interpolation between the k-points): 80 s on 16 vCPUs (Intel Xeon)."]}}